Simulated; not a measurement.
{"formula": "YICl2", "space_group": "C2/m", "property": "effective masses", "method": {"name": "r²SCAN+rVV10 without spin–orbit coupling or phonons, as the bare bands' conductivity masses, averaged over each edge's carriers at 300 K", "program": "The DFT code and BoltzTraP2 26.3.1", "known_error": "We have no test on bands as narrow as its holes', whose masses depend strongly on the functional, and whose real carriers often hop as small polarons, while in our tests the electrons' masses of 12 semiconductors were 8% off HSE06's."}, "notes": ["The layers lie in the ab plane.", "A carrier's mass is the harmonic mean over directions.", "The distance to the next band is the least at one k-point, among the states within 0.1 eV of the edge.", "Spin–orbit coupling on its heavy atoms can change the masses markedly.", "Coordinates of k are in the reciprocal axes of the conventional cell.", "The remaining notes are on the crystal's structure and ground state.", "The gap of a halide in r²SCAN+rVV10 is typically 25 to 35% too narrow, by our tests.", "With spin–orbit coupling a gap in r²SCAN+rVV10 is usually too narrow, so it needn't be nearer the real one than the gap without."], "caution": "Some of these results are doubtful; see the notes after them.", "structure": {"cell": {"a": 6.738, "b": 12.883, "c": 6.453, "beta": 101.52}, "sites": [["Y", "4g", 0, 0.1686, 0], ["I", "4i", 0.2237, 0, 0.2785], ["Cl", "8j", 0.2767, 0.1888, 0.7659]], "relaxed_in": "r²SCAN+rVV10", "starting_structure": "a calculated one from the Open Quantum Materials Database"}, "values": {"electron_mass_mₑ": 1.0, "electron_masses_by_direction_mₑ": {"along [101]": 0.76, "along b": 0.81, "at 3° from [10−1]": 2.5}, "electron_mass_within_layers_mₑ": 0.98, "electron_density_of_states_mass_mₑ": 1.1, "effective_density_of_conduction_states_at_300_K_per_cm3": 2.8e+19, "conduction_bottom_at": "zone-boundary point k = (0, 1, 0)", "distance_to_the_next_conduction_band_eV": 0.34, "hole_mass_mₑ": 7.4, "hole_masses_by_direction_mₑ": {"at 3° from the normal to the ab plane": 3.4, "at 3° from a": 15, "along b": 26}, "hole_mass_within_layers_mₑ": 19, "hole_density_of_states_mass_mₑ": 11, "effective_density_of_valence_states_at_300_K_per_cm3": 9.6e+20, "valence_top_at": "near k = (0.27, 1, −0.52)", "distance_to_the_next_valence_band_eV": 0.02}, "ground_state": {"method": "r²SCAN+rVV10", "program": "dft", "energy_above_hull_meV_per_atom": 22, "magnetic_order": "none"}, "notes_on_the_results": {"notes": ["With spin–orbit coupling the valence top is at Γ, so the holes' masses may differ from these."]}, "run_times": {"this_property": ["r²SCAN+rVV10 single point with band energies, 5 runs (8 atoms, 36 k-points): from 8 s (bands at 297 k-points) to 23 s (bands at 320 k-points) on 16 vCPUs, summing to 63 s.", "r²SCAN+rVV10 single point with band energies (8 atoms, 36 k-points, bands at 1 k-point): 9 s on 4 vCPUs (Intel Xeon).", "BoltzTraP2, band interpolation and Boltzmann transport (8 atoms, 6 bands, 579 irreducible k-points): 8 s on 4 vCPUs (AMD EPYC).", "Together these used 18 vCPU-minutes."]}}